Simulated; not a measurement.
{"formula": "CsTh2(PO4)3", "space_group": "C2/c", "property": "spin–orbit splittings at the band edges", "method": {"name": "r²SCAN with spin–orbit coupling", "program": "dft", "known_error": "In our tests on 11 semiconductors with no atom heavier than tellurium, r²SCAN's split-off energies were typically 5% under the measured ones (in Carrier and Wei, arXiv:cond-mat/0403409), while its gaps are usually too narrow, and its spin splittings have had only one test against measurement (Sakano et al., arXiv:1205.3005)."}, "notes": ["The bands, and so the gap, were made self-consistent with spin–orbit coupling, with no atom moved.", "The crystal has an inversion, which with time reversal keeps every level twofold, so no band's spins are split.", "Coordinates of k are in the reciprocal axes of the conventional cell.", "The remaining notes are on the crystal's structure and ground state.", "The gap in r²SCAN is typically 20 to 30% too narrow, by our tests."], "values": {"r²SCAN_gap_without_the_coupling_eV": 5.24, "r²SCAN_gap_with_the_coupling_eV": 5.23, "valence_top_at": "Γ", "conduction_bottom_at": "near k = (0.56, 0.11, −0.17)", "valence_spin_splitting_meV": 0, "valence_spin_splitting_coefficient_α_eV_Å": 0, "conduction_spin_splitting_meV": 0, "conduction_spin_splitting_coefficient_α_eV_Å": 0}, "structure": {"cell": {"a": 17.996, "b": 6.992, "c": 8.189, "beta": 103.22}, "sites": [["Cs", "4e", 0, 0.0879, 0.25], ["Th", "8f", 0.155, 0.4065, 0.0318], ["P", "4e", 0, 0.5889, 0.25], ["P", "8f", 0.1929, 0.0918, 0.6791], ["O", "8f", 0.0275, 0.2937, 0.9108], ["O", "8f", 0.0718, 0.4694, 0.2428], ["O", "8f", 0.1473, 0.0931, 0.1445], ["O", "8f", 0.156, 0.2563, 0.5681], ["O", "8f", 0.2044, 0.1521, 0.8671], ["O", "8f", 0.2229, 0.4466, 0.3304]], "relaxed_in": "r²SCAN", "starting_structure": "a calculated one from the Materials Project"}, "ground_state": {"method": "r²SCAN", "program": "dft", "energy_above_hull_meV_per_atom": 0, "magnetic_order": "none"}, "notes_on_the_results": {"notes": ["Without the coupling, neither edge is a threefold level that lies clear of the other bands, so no split-off energy is given."]}, "run_times": {"this_property": ["r²SCAN+SOC single point with band energies (36 atoms, 30 k-points, with a search for the band edges over many further k-points): 46 s on 16 vCPUs (AMD EPYC)."]}}